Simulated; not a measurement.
{"formula": "La4Pd12Ag", "space_group": "Im-3m", "property": "plasma frequency and Fermi velocity", "method": {"name": "r²SCAN", "program": "The DFT code and BoltzTraP2 26.3.1", "known_error": "In our tests on 28 metals, its plasma frequencies missed the measured ones by 13% in the median and were mostly too high, most of all in the magnets Fe and FeSn, at 1.7 and 2.6 times the measured."}, "notes": ["BoltzTraP2 interpolated the bands from 195 irreducible k-points. The sums over the Fermi surface are at 300 K, without spin–orbit coupling. The plasma frequency is Drude's, unscreened. All electrons are taken to have one mean free path λ, which isn't calculated. Correlations that make electrons heavier are left out."], "values": {"plasma_frequency_eV": 3.74, "rms_fermi_velocity_1e5_m_per_s": 7.21, "resistivity_times_mean_free_path_1e-16_ohm_m2": 26.0}, "structure": {"cell": {"a": 8.658}, "sites": [["La", "8c", 0.25, 0.25, 0.25], ["Pd", "12d", 0.25, 0, 0.5], ["Pd", "12e", 0.3034, 0, 0], ["Ag", "2a", 0, 0, 0]], "relaxed_in": "r²SCAN", "starting_structure": "a calculated one from the Alexandria database"}, "ground_state": {"method": "r²SCAN", "program": "dft", "energy_above_hull_meV_per_atom": 9, "magnetic_order": "none"}, "notes_on_the_results": {"notes": ["On their own k-mesh, these sums have 0.20 states per eV and atom at the Fermi level."]}, "run_times": {"this_property": ["r²SCAN single point with band energies (17 atoms, 6×6×6 k-mesh, bands at 20 k-points): 33 s on 4 vCPUs (Intel Xeon).", "r²SCAN single point with band energies, 6 runs (17 atoms, 6×6×6 k-mesh): from 12 s (bands at 35 k-points) to 46 s (bands at 320 k-points) on 16 vCPUs (AMD EPYC), summing to 3.1 min.", "BoltzTraP2, band interpolation and Boltzmann transport, 4 runs (17 atoms, 4 bands): from 3 s (20 irreducible k-points) to 6 s (195 irreducible k-points) on 4 vCPUs (AMD EPYC), summing to 17 s.", "Together these used 52 vCPU-minutes."]}}